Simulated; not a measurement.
{"formula": "Na3MoCl6", "space_group": "P-31c", "property": "electric field gradients and quadrupole couplings", "method": {"name": "r²SCAN+U+rVV10 (U = 2.7 eV on Mo)", "program": "dft", "known_error": "In our tests on 74 crystals, none a known magnet or with a U, 83 quadrupole couplings lay typically 10% from the measured ones, but small ones can be far off, and in four salts with nearly degenerate d orbitals Fe's Mössbauer splittings were mostly 1.6 to 3 times too large."}, "notes": ["The gradients are for atoms at rest. Vzz is the tensor's principal value of largest size. A coupling is the size of eQVzz/h, for the isotope's tabulated quadrupole moment Q (Stone, IAEA, INDC(NDS)-0833, 2021). A site's number counts its element's sites in the structure's order.", "The gradients are those of the magnetic state, whose order, uneven filling of the orbitals or slight distortion can give a site a gradient or an asymmetry that the structure's symmetry forbids. Where it makes a site's atoms differ, the largest is given. An NQR line leaves out the hyperfine field of that order, which would split it.", "The remaining notes are on the crystal's structure and ground state.", "r²SCAN+U+rVV10 can choose the wrong magnetic order, or give one to a crystal that really has none."], "caution": "The crystal's structure or ground state is in some doubt; see the notes after the results.", "structure": {"cell": {"a": 6.79, "c": 12.215}, "sites": [["Na", "2a", 0, 0, 0.25], ["Na", "4f", "1/3", "2/3", 0.5377], ["Mo", "2c", "1/3", "2/3", 0.25], ["Cl", "12i", 0.0464, 0.3658, 0.1298]], "relaxed_in": "r²SCAN+U+rVV10 (U = 2.7 eV on Mo)", "starting_structure": "a measured one from the Crystallography Open Database"}, "values": {"sites": {"Na1": {"Vzz_1e21_V_per_m2": 0.139, "asymmetry": 0.0, "isotope": "23Na", "quadrupole_coupling_size_MHz": 0.35, "highest_NQR_line_MHz": 0.175}, "Na2": {"Vzz_1e21_V_per_m2": 0.179, "asymmetry": 0.0, "isotope": "23Na", "quadrupole_coupling_size_MHz": 0.451, "highest_NQR_line_MHz": 0.225}, "Mo": {"Vzz_1e21_V_per_m2": -0.31, "asymmetry": 0.0, "isotope": "95Mo", "quadrupole_coupling_size_MHz": 0.165, "highest_NQR_line_MHz": 0.049}, "Cl": {"Vzz_1e21_V_per_m2": 10.1, "asymmetry": 0.21, "Vzz_axis": "towards a neighbouring Mo", "isotope": "35Cl", "quadrupole_coupling_size_MHz": 19.9, "highest_NQR_line_MHz": 10.0}}}, "ground_state": {"method": "r²SCAN+U+rVV10", "program": "dft", "energy_above_hull_meV_per_atom": 0, "magnetic_order": "ferromagnetic", "kind_of_order_is_decided_in_this_method": false}, "notes_on_the_results": {"notes": ["By Löwdin's projections, Cl's p orbital along the axis of Vzz holds 1.74 electrons, and the two across it 1.93 each on average. These counts move charge from anions to cations, so they compare only between sites with like neighbours, and to about 0.03 electron. In our tests an imbalance of under 0.2 electron followed the gradient poorly.", "The remaining notes are on the crystal's structure and ground state.", "The magnetic order is undecided, since the lowest states are too close to rank with confidence.", "The gap depends on the order: in r²SCAN+U+rVV10 and on the same k-points, another state, with opposed spins and no net moment, has a gap that is 0.19 eV wider.", "The gap in r²SCAN+U+rVV10 may be too narrow, but a U on Mo or W can also open a gap in a crystal that is really a metal."]}, "run_times": {"this_property": ["r²SCAN+U+rVV10 single point with electric field gradients (20 atoms, 75 k-points, spin-polarised): 23 s on 16 vCPUs (AMD EPYC).", "r²SCAN+U+rVV10 single point (20 atoms, 75 k-points, spin-polarised): 27 s on 16 vCPUs (AMD EPYC).", "Together these used 13 vCPU-minutes."]}}